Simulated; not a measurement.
{"formula": "Zn2PN3", "space_group": "Cmc2_1", "property": "relaxed structure and ground state", "method": {"name": "r²SCANh", "program": "dft", "in_general": "The crystal is relaxed with density functional theory in a plane-wave PAW code, using r²SCANh, a hybrid of r²SCAN with a tenth of exact exchange, with spin. DFT starts from a learned potential's guess (PET-MAD or PET-OMat) where that lies near the starting structure, and from the starting structure too where the guess goes far. A few collinear magnetic orders are tried wherever a moment survives, and the relaxation keeps the starting symmetry unless such an order lowers it. All this is at 0 K, for perfectly ordered crystals, without zero-point energy, spin–orbit coupling, a Hubbard U or long-range dispersion forces. Here r²SCAN relaxes each crystal first and searches its magnetic orders. r²SCANh then relaxes it again on a coarser k-mesh, and its energy is corrected to the usual mesh by the change that r²SCAN shows between the two. That leaves an error of about 2 meV per atom in an insulator, and up to 20 in a metal. Where both functionals give a crystal no moments and a gap of over 0.15 eV, and r²SCAN shows that the coarser mesh displaces its structure, that is corrected in the same way."}, "values": {"volume_Å3_per_atom": 10.39, "density_g_per_cm3": 5.43, "formation_energy_eV_per_atom": -0.575, "band_gap_eV": 3.99, "least_direct_gap_eV": 4.76, "magnetic_order": "none"}, "structure": {"cell": {"a": 9.322, "b": 5.441, "c": 4.915}, "sites": [["Zn", "8b", 0.165, 0.1595, 0], ["P", "4a", 0, 0.3402, 0.4878], ["N", "4a", 0, 0.3817, 0.8339], ["N", "8b", 0.1442, 0.196, 0.4052]], "relaxed_in": "r²SCANh", "starting_structure": "a calculated one from the Materials Project", "before_relaxation": {"space_group": "Cmc2_1", "cell": {"a": 9.332, "b": 5.45, "c": 4.93}, "sites": [["Zn", "8b", 0.1648, 0.1592, 0], ["P", "4a", 0, 0.3404, 0.4871], ["N", "4a", 0, 0.3821, 0.8326], ["N", "8b", 0.1441, 0.1962, 0.4048]]}}, "notes_on_the_results": {"notes": ["Relaxed Zn₂PN₃: space group Cmc2_1, 12 atoms in the primitive cell, 10.39 Å³ per atom, 5.43 g/cm³", "Neighbours: Zn has 4 N (2 at 2.00, 1 at 2.01 and 1 at 2.12 Å) [ZnN₄ tetrahedron, angles 105 to 114°]. P has 4 N (2 at 1.61, 1 at 1.69 and 1 at 1.72 Å). N1 has 2 P at 1.69 and 1.72 Å (124° apart) and 2 Zn at 2.12 Å. N2 has 1 P at 1.61 Å and 3 Zn (2 at 2.00 and 1 at 2.01 Å). The shortest Zn–Zn distance is 3.01 Å.", "Formation energy: −0.575 eV per atom, from hcp Zn (space group P6_3/mmc), black P (space group Cmce; measured enthalpies usually start from red P or else from white P, which lies higher) and N₂ molecules.", "Magnetism: no moments.", "r²SCAN had relaxed the crystal to 10.44 Å³ per atom.", "Band gap (r²SCANh): 3.99 eV, indirect, from a point near k = (0, 0.67, 0) to Γ. The least direct gap is 4.76 eV, at Γ. On this structure r²SCAN's gap is 3.17 eV, and its least direct gap is 3.90 eV. Here k is in the reciprocal axes of the conventional cell."]}, "run_times": {"this_calculation": ["r²SCAN single point, 4 runs (12 atoms): from 4 s (36 k-points) to 22 s (300 k-points) on 4 vCPUs, summing to 50 s.", "r²SCAN relaxation (12 atoms, 72 k-points, 6 steps): 11 s on 4 vCPUs (AMD EPYC).", "r²SCANh relaxation (12 atoms, 36 k-points, 6 steps): 5 s on one H100 GPU.", "r²SCAN single point with band energies, 3 runs (12 atoms, 96 k-points): from 7 s (bands at 6 k-points) to 17 s (bands at 23 k-points) on 4 vCPUs (Intel Xeon), summing to 35 s.", "r²SCANh single point (12 atoms, 48 k-points): 10 s on 16 vCPUs (AMD EPYC).", "Together these used 9.1 vCPU-minutes and 5 s of an H100."]}}